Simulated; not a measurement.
{"formula": "Tl2HfSi2O7", "space_group": "P2_1/m", "property": "effective masses", "method": {"name": "r²SCAN without spin–orbit coupling or phonons, as the bare bands' conductivity masses, averaged over each edge's carriers at 300 K", "program": "The DFT code and BoltzTraP2 26.3.1", "known_error": "Without spin–orbit coupling, masses in compounds of Tl, Pb, Bi, Po or At can be far off, and in our tests on two lead chalcogenides were about four times the measured ones or more."}, "notes": ["A carrier's mass is the harmonic mean over directions.", "The distance to the next band is the least at one k-point, among the states within 0.1 eV of the edge.", "Spin–orbit coupling on its heavy atoms can change the masses markedly.", "Coordinates of k are in the reciprocal axes of the conventional cell.", "The remaining notes are on the crystal's structure and ground state.", "The gap in r²SCAN is typically 20 to 30% too narrow, by our tests.", "With spin–orbit coupling a gap in r²SCAN is usually too narrow, so it needn't be nearer the real one than the gap without."], "caution": "Some of these results are doubtful; see the notes after them.", "values": {"electron_mass_mₑ": 0.93, "electron_masses_by_direction_mₑ": {"at 19° from c": 0.6, "along b": 0.96, "at 19° from the normal to the bc plane": 1.9}, "electron_density_of_states_mass_mₑ": 2.1, "effective_density_of_conduction_states_at_300_K_per_cm3": 7.5e+19, "conduction_bottom_at": "Γ", "distance_to_the_next_conduction_band_eV": 0.0, "hole_mass_mₑ": 2.0, "hole_masses_by_direction_mₑ": {"along a": 1.2, "along b": 1.7, "normal to the ab plane": 20}, "hole_density_of_states_mass_mₑ": 5.4, "effective_density_of_valence_states_at_300_K_per_cm3": 3.2e+20, "valence_top_at": "near k = (0.49, 0.46, −0.08)", "distance_to_the_next_valence_band_eV": 0.0}, "structure": {"cell": {"a": 7.258, "b": 5.623, "c": 9.002, "beta": 107.97}, "sites": [["Tl", "2e", 0.1837, 0.25, 0.0399], ["Tl", "2e", 0.2967, 0.25, 0.4647], ["Hf", "2e", 0.7672, 0.25, 0.2394], ["Si", "2e", 0.5672, 0.25, 0.8219], ["Si", "2e", 0.9082, 0.25, 0.6686], ["O", "2e", 0.6963, 0.25, 0.6999], ["O", "2e", 0.714, 0.25, 0.9982], ["O", "2e", 0.8566, 0.25, 0.4807], ["O", "4f", 0.022, 0.0121, 0.7487], ["O", "4f", 0.4355, 0.0123, 0.7806]], "relaxed_in": "r²SCAN", "starting_structure": "a guess, made by putting other elements into another crystal's structure, and relaxing or resizing it with learned potentials"}, "ground_state": {"method": "r²SCAN", "program": "dft", "energy_above_hull_meV_per_atom": 0, "magnetic_order": "none"}, "notes_on_the_results": {"notes": ["With spin–orbit coupling the conduction bottom is at a point near k = (0.21, 0, 0.08), so the electrons' masses may differ from these."]}, "run_times": {"this_property": ["r²SCAN single point with band energies, 6 runs (24 atoms, 24 k-points): from 15 s (bands at 261 k-points) to 45 s (bands at 320 k-points) on 16 vCPUs, summing to 2.8 min.", "r²SCAN single point with band energies (24 atoms, 24 k-points, bands at 2 k-points): 23 s on 4 vCPUs (Intel Xeon).", "BoltzTraP2, band interpolation and Boltzmann transport (24 atoms, 7 bands, 700 irreducible k-points): 27 s on 4 vCPUs (AMD EPYC).", "Together these used 49 vCPU-minutes."]}}